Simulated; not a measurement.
{"formula": "Ni5Pt7", "space_group": "Cmmm", "property": "orbital make-up of the electronic states", "method": {"name": "r²SCAN, with Löwdin's projections of the states", "program": "our DFT code", "known_error": "In our tests on 61 crystals, our DFT code and VASP agreed within 0.05 eV on a centre and 1 point on a share nine times in ten, but another choice of orbitals often changes a share by 10 to 60% of itself, and typically moves a centre by 0.1 eV, or by 0.3 for an early metal's d and 0.7 for a metal's p."}, "notes": ["Our DFT code projects the states on free atoms' orbitals, made orthogonal by Löwdin's method, and our own script averages over energy, so counts and shares are approximate.", "A shell's centre is the mean energy of the middle 80% of its filled states, over all its element's atoms, and its marks are the means around their 10% and 90% points. Its count includes its share of the bonds, so a formally empty shell has one too.", "Energies are from the Fermi level, and states are counted down to −12 eV. A shell may have gaps between its marks, so its centre is a mean and needn't be a level. Weight in a distant band can pull a mark far out, and the centre too.", "Densities of states are of both spins, and are converged to about 5%, except beside narrow peaks and in dips. Those at the Fermi level are averaged over about 0.1 eV, so beside a steep edge they take in its tail.", "The rest of the states lies in shells that aren't named, such as most elements' outer s, or in no orbital, as between the atoms. Most metals' empty p shells aren't projected on, so their neighbours' counts and shares take in part of that weight.", "These states are calculated without spin–orbit coupling, which would split Pt 5d.", "The remaining notes are on the crystal's structure and ground state.", "r²SCAN can give a metal moments that are too large, or that the real one lacks, and can choose the wrong order."], "structure": {"cell": {"a": 5.395, "b": 16.004, "c": 3.782}, "sites": [["Ni", "2a", 0, 0, 0], ["Ni", "4f", 0.25, 0.25, 0.5], ["Ni", "4i", 0, 0.1652, 0], ["Pt", "2b", 0.5, 0, 0], ["Pt", "4i", 0, 0.3217, 0], ["Pt", "8q", 0.2428, 0.0877, 0.5]], "relaxed_in": "r²SCAN", "starting_structure": "a calculated one from the Alexandria database"}, "values": {"filled_shells": {"Ni 3d": {"electrons_per_atom": 8.7, "centre_eV": -2.16, "lower_mark_eV": -4.4, "upper_mark_eV": -0.6}, "Pt 5d": {"electrons_per_atom": 9.0, "centre_eV": -3.58, "lower_mark_eV": -6.1, "upper_mark_eV": -0.8}}, "states_at_the_fermi_level_per_eV_per_atom": 0.98, "mean_states_per_eV_per_atom_in_ranges_from_the_fermi_level": {"−1.5 to 0 eV": 1.52, "−0.3 to 0 eV": 1.1, "0 to 0.3 eV": 0.9, "0 to 1.5 eV": 0.62}, "shares_at_the_fermi_level_percent": {"Ni 3d": 50, "Pt 5d": 42, "the rest": 8}, "states_at_the_fermi_level_per_eV_per_atom_of_its_element": {"Ni 3d": 1.17, "Pt 5d": 0.71}}, "ground_state": {"method": "r²SCAN", "program": "our DFT code", "energy_above_hull_meV_per_atom": 48, "magnetic_order": "ferromagnetic"}, "notes_on_the_results": {"notes": ["Within 1.5 eV of the Fermi level the density of states, per eV and atom and averaged over about 0.1 eV, is highest (1.91) at the lower end of that range. Within 1.5 eV of the Fermi level it is lowest (0.27) at +1.30 eV."]}, "run_times": {"this_property": ["Our DFT code, r²SCAN single point with density of states (12 atoms, 441 k-points, 2,873-point k-mesh for the density of states, spin-polarised): 94 s on 16 vCPUs (AMD EPYC)."]}}